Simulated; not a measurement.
{"formula": "RbBrO3", "space_group": "R3m", "property": "band gap", "method": {"name": "HSE06, without phonons or spin–orbit coupling, but for the values that name the coupling", "program": "dft"}, "notes": ["Coordinates of k are in the reciprocal axes of the conventional cell."], "caution": "The crystal's structure or ground state is in some doubt; see the notes after the results.", "structure": {"cell": {"a": 6.204, "c": 8.099}, "sites": [["Rb", "3a", 0, 0, 0], ["Br", "3a", 0, 0, 0.4731], ["O", "9b", 0.1409, 0.8591, 0.3877]], "relaxed_in": "r²SCAN", "starting_structure": "a calculated one from the Materials Project"}, "values": {"band_gap_eV": 5.41, "gap_type": "direct", "valence_top_at": "zone-boundary point k = (0, 0, 1.5)", "conduction_bottom_at": "zone-boundary point k = (0, 0, 1.5)", "least_direct_gap_eV": 5.41, "band_gap_with_spin_orbit_eV": 5.32}, "ground_state": {"method": "r²SCAN", "program": "dft", "energy_above_hull_meV_per_atom": 134, "band_gap_eV": 4.4, "magnetic_order": "none"}, "notes_on_the_results": {"notes": ["The gap with spin–orbit coupling is HSE06's, less the 0.09 eV that the coupling takes from the gap in r²SCAN on this structure.", "The remaining notes are on the crystal's structure and ground state.", "Learned potentials relaxed some other structures of this formula and put them higher, and DFT didn't calculate them, so one may still be lower."], "on_the_method": {"known_error": "In our tests on crystals other than halides to which it gave 4 to 6 eV, HSE06 missed 14 measured band gaps by 0.4 eV on average, nearly always too narrow, and 28 edges of absorption by as much, either way."}}, "run_times": {"this_property": ["HSE06 single point with band energies (5 atoms, 54 k-points, bands at 1 k-point): 8 s on 16 vCPUs (AMD EPYC).", "r²SCAN+SOC single point with band energies (5 atoms, 108 k-points, with a search for the band edges over many further k-points): 7 s on 16 vCPUs (AMD EPYC).", "Together these used 4.0 vCPU-minutes.", "Of these, the runs added for a study of the band edges with spin–orbit coupling (methods run: r²SCAN+SOC) used 1.9 vCPU-minutes.", "A calculation may also rest on runs that weren't added for it."]}}